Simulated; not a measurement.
{"formula": "Cs2Sr(CO3)2", "space_group": "R-3m", "property": "orbital make-up of the electronic states", "method": {"name": "r²SCAN, with Löwdin's projections of the states", "program": "our DFT code", "known_error": "In our tests on 61 crystals, our DFT code and VASP agreed within 0.05 eV on a centre and 1 point on a share nine times in ten, but another choice of orbitals often changes a share by 10 to 60% of itself, and typically moves a centre by 0.1 eV, or by 0.3 for an early metal's d and 0.7 for a metal's p."}, "notes": ["Our DFT code projects the states on free atoms' orbitals, made orthogonal by Löwdin's method, and our own script averages over energy, so counts and shares are approximate.", "A shell's centre is the mean energy of the middle 80% of its filled states, over all its element's atoms, and its marks are the means around their 10% and 90% points. Its count includes its share of the bonds, so a formally empty shell has one too.", "What a shell has below the lowest energy that is counted, as in the 2s bands of N, O and F, is left out, so its count can be short.", "Energies are from the valence-band top, and states are counted down to −12 eV, or −17 for Cs 5p. A shell may have gaps between its marks, so its centre is a mean and needn't be a level. Weight in a distant band can pull a mark far out, and the centre too.", "The shares of the highest filled and the lowest empty state are means over any states that are degenerate with them. Those within 0.3 eV can differ, since a flatter band nearby can outweigh that state.", "The empty d shell of Sr is projected on for the shares, and not for the counts.", "The empty d shell of Cs isn't projected on, so the other atoms' shares take in part of that weight.", "The d shell of Sr is wide enough to take in part of the neighbours' states, so its weight in the filled states can be too high.", "These states are calculated without spin–orbit coupling, which would split Cs 5p.", "The remaining notes are on the crystal's structure and ground state.", "The gap in r²SCAN is typically 20 to 30% too narrow, by our tests."], "caution": "Some of these results are doubtful; see the notes after them.", "values": {"filled_shells": {"Cs 5p": {"electrons_per_atom": 5.9, "centre_eV": -7.0, "lower_mark_eV": -7.7, "upper_mark_eV": -6.0}, "C 2p": {"electrons_per_atom": 1.4, "centre_eV": -5.69, "lower_mark_eV": -6.5, "upper_mark_eV": -5.4}, "O 2p": {"electrons_per_atom": 4.9, "centre_eV": -2.91, "lower_mark_eV": -6.9, "upper_mark_eV": -0.6}}, "shares_within_0.3_eV_of_the_valence_band_top_percent": {"O 2p": 97, "Sr 4d": 1, "the rest": 2}, "shares_within_0.3_eV_of_the_conduction_band_bottom_percent": {"Sr 4d": 33, "C 2p": 17, "O 2p": 6, "the rest": 44}, "shares_of_the_highest_filled_state_percent": {"O 2p": 99, "the rest": 1}, "shares_of_the_lowest_empty_state_percent": {"the rest": 99}}, "structure": {"cell": {"a": 5.779, "c": 19.877}, "sites": [["Cs", "6c", 0, 0, 0.213], ["Sr", "3a", 0, 0, 0], ["C", "6c", 0, 0, 0.4048], ["O", "18h", 0.129, 0.871, 0.5949]], "relaxed_in": "r²SCAN", "starting_structure": "a calculated one, made by putting other elements into a structure from the Materials Project or the Crystallography Open Database and relaxing it with the learned potential PET-OMat"}, "ground_state": {"method": "r²SCAN", "program": "our DFT code", "energy_above_hull_meV_per_atom": 13, "magnetic_order": "none"}, "notes_on_the_results": {"notes": ["The highest energy at which Cs 5p holds most of the states is −6.42 eV, and the next band begins 0.20 eV above that.", "The rest of the states lies in shells that aren't named, such as most elements' outer s, or in no orbital, as between the atoms. At the conduction-band bottom it is so large that the named shells are a poor description. Most metals' empty p shells aren't projected on, so their neighbours' counts and shares take in part of that weight."]}, "run_times": {"this_property": ["Our DFT code, r²SCAN single point with density of states, 2 runs (11 atoms, 5×5×5 k-mesh, 12×12×12 k-mesh for the density of states): 6 to 11 s each on 16 vCPUs.", "Of these, the runs added for the analysis of the shells (methods run: r²SCAN) used 96 vCPU-seconds.", "Of these, the runs added for the analysis of the band edges (methods run: r²SCAN) used 2.9 vCPU-minutes.", "A calculation may also rest on runs that weren't added for it."]}}